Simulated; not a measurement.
{"formula": "Ba2Au5In3", "space_group": "Ibam", "property": "Mössbauer parameters", "of": {"nucleus": "197Au"}, "method": {"name": "r²SCAN", "program": "dft", "known_error": "Those of linear gold(I) were 11 to 38% too small, and those of square-planar gold(III) up to 1.9 mm/s off, most of all where the measured one is near zero."}, "notes": ["Spin–orbit coupling is left out, which can move the gradients at and beside Au and In. In our tests it moved some heavy elements' by next to nothing, and Bi's in Bi₂Se₃ by over half.", "The line was fitted to shifts from −1.47 to +2.45 mm/s, so one outside that range may be further off."], "structure": {"cell": {"a": 11.172, "b": 13.324, "c": 6.943}, "sites": [["Ba", "8j", 0.2298, 0.1303, 0], ["Au", "4a", 0, 0, 0.25], ["Au", "8g", 0, 0.2822, 0.25], ["Au", "8j", 0.1582, 0.3934, 0], ["In", "4b", 0.5, 0, 0.25], ["In", "8j", 0.0997, 0.8594, 0]], "relaxed_in": "r²SCAN", "starting_structure": "a calculated one from the Alexandria database"}, "values": {"sites": {"Au1": {"isomer_shift_mm_per_s": null, "quadrupole_splitting_mm_per_s": 2.51, "Vzz_1e21_V_per_m2": 23.6, "asymmetry": 0.09, "Vzz_axis": "along a"}, "Au2": {"isomer_shift_mm_per_s": null, "quadrupole_splitting_mm_per_s": 0.99, "Vzz_1e21_V_per_m2": 8.54, "asymmetry": 0.79, "Vzz_axis": "at 61° to its shortest bond (to In)"}, "Au3": {"isomer_shift_mm_per_s": null, "quadrupole_splitting_mm_per_s": 2.24, "Vzz_1e21_V_per_m2": 20.5, "asymmetry": 0.44, "Vzz_axis": "at 89° to its shortest bond (to In)"}}}, "ground_state": {"method": "r²SCAN", "program": "dft", "energy_above_hull_meV_per_atom": 24, "magnetic_order": "none"}, "notes_on_the_results": {"notes": ["The parameters are for atoms at rest. Velocities are for the γ ray of 77.3 keV. The splitting has the sign of eQVzz, for the ground level's tabulated quadrupole moment Q of +547 mb (Stone, IAEA, INDC(NDS)-0833, 2021). A site's number counts its element's sites in the structure's order.", "At Au1 the isomer shift comes out as +5.11 mm/s.", "At Au2 the isomer shift comes out as +3.56 mm/s.", "At Au3 the isomer shift comes out as +4.10 mm/s.", "By Löwdin's projections in the DFT code, Au1's d orbitals hold 9.67 electrons, and dxy + dx²−y² − (dxz + dyz)/2 − dz² is −0.04, with z along the axis of Vzz; Au2's d orbitals hold 9.71 electrons, and dxy + dx²−y² − (dxz + dyz)/2 − dz² is −0.01, with z along the axis of Vzz; Au3's d orbitals hold 9.69 electrons, and dxy + dx²−y² − (dxz + dyz)/2 − dz² is −0.02, with z along the axis of Vzz. These counts move charge from anions to cations, so they compare only between sites with like neighbours, and to about 0.03 electron. A positive imbalance makes Vzz more positive, but uneven p orbitals, which aren't counted, often outweigh it.", "The isomer shift is against a source in Pt, from the density at the nucleus by a straight line that is fitted to the measured shifts of 12 sites. It misses those by nearly a fifth of their range, so the shift isn't given as a value."]}, "run_times": {"this_property": ["r²SCAN single point with electric field gradients (20 atoms, 360 k-points): 87 s on 16 vCPUs (Intel Xeon).", "r²SCAN single point with electric field gradients on a coarser k-mesh as a check (20 atoms, 192 k-points): 45 s on 4 vCPUs (Intel Xeon).", "r²SCAN single point (20 atoms, 192 k-points): 34 s on 16 vCPUs (Intel Xeon).", "Together these used 35 vCPU-minutes."]}}